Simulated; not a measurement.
{"formula": "Ba5As2OSe", "space_group": "Cmc2_1", "property": "spontaneous polarisation and its reversal", "method": {"name": "r²SCAN+rVV10, by the Berry phase along a path from a relaxed non-polar structure, at 0 K", "program": "The DFT code, with our own scripts for that structure, the path, the branch and the barrier", "known_error": "In our tests on 22 ferroelectric phases, the polarisation at 0 K was typically 28% from the one measured at finite temperature and usually too high, by half or more in all five with barriers under 5 meV per atom. At worst it was 6.6 times the measured one in SrBi₂Ta₂O₉ and 3.5 times in Sn₂P₂S₆, or 1.9 and 2.3 times other published values, which we took up only after seeing those misses. No measurement tests the barrier or the field."}, "notes": ["The polarisation is the change from the reference, a non-polar structure halfway to the reversed crystal, on the one branch that the Berry phase follows over 7 points of a path from there to the crystal, which are interpolated and not relaxed. It is the charge that this route carries, and one that moves other atoms, or turns whole molecules, can give another size or the opposite sign.", "The reference was relaxed with its symmetry held, and is given with its own axes, origin and order of sites.", "The reference is the top of the path. Another route could be easier.", "Of three far references that were found, DFT was given only the one that a learned potential, PET-OMat, chose after relaxing each itself. No value here is the potential's.", "References were sought only in the crystal's primitive cell. An antipolar order that needs a larger cell wasn't tried, and could lie far lower, even below the crystal."], "caution": "Some of these results are doubtful; see the notes after them.", "values": {"spontaneous_polarisation_μC_per_cm2": 11.6, "switching_barrier_upper_bound_meV_per_atom": 31.5, "polar_well_depth_upper_bound_meV_per_atom": 31.5, "ideal_switching_field_upper_bound_MV_per_cm": 46.0, "its_components_along_the_axes_μC_per_cm2": {"c": -11.6}, "quanta_between_branches_μC_per_cm2": {"c": 36.3}, "shifts_along_the_polarisation_Å": {"Ba1": 0.9, "Ba2": 1.31, "Ba3": 1.54, "Ba4": 1.14, "Ba5": 1.13, "As1": 0.81, "As2": 1.64, "O": 0.0, "Se": 1.45}, "reference_band_gap_eV": 0.85, "reference_energy_above_the_crystal_meV_per_atom": 31.5, "reference_structure": {"space_group": "Cmcm", "cell": {"a": 4.84, "b": 19.761, "c": 12.195}, "sites": [["Ba", "4a", 0, 0, 0], ["Ba", "4c", 0, 0.1177, 0.25], ["Ba", "4c", 0, 0.4505, 0.25], ["Ba", "8f", 0, 0.2032, 0.5788], ["As", "8f", 0, 0.3829, 0.5428], ["O", "4c", 0, 0.9877, 0.25], ["Se", "4c", 0, 0.2823, 0.25]]}}, "structure": {"cell": {"a": 4.717, "b": 18.728, "c": 13.606}, "sites": [["Ba", "4a", 0, 0.0092, 0], ["Ba", "4a", 0, 0.2831, 0.2987], ["Ba", "4a", 0, 0.3418, 0.6241], ["Ba", "4a", 0, 0.3506, 0.9826], ["Ba", "4a", 0, 0.4775, 0.2335], ["As", "4a", 0, 0.1052, 0.2993], ["As", "4a", 0, 0.1463, 0.6529], ["O", "4a", 0, 0.4767, 0.5663], ["Se", "4a", 0, 0.1806, 0.96]], "relaxed_in": "r²SCAN+rVV10", "starting_structure": "a calculated one from the Alexandria database"}, "ground_state": {"method": "r²SCAN+rVV10", "program": "dft", "energy_above_hull_meV_per_atom": 46, "magnetic_order": "none"}, "notes_on_the_results": {"notes": ["The shifts of the crystal's sites run from the reference to the crystal, and are measured from the mean of the O atoms. The largest shift in any direction is 1.76 Å, of Ba.", "The ideal field comes from the path's steepest slope of the energy against the polarisation, with the whole crystal turning over at once. That is 3.5 times the path's mean slope, against 1.5 in a simple double well. Much of it may therefore arise because the points between the ends aren't relaxed. Real crystals switch at far lower fields, by moving the walls between domains, if they don't break down first.", "The path has a gap at every point that was calculated.", "The search went on to far references, which take a large shear, or a shift of over 1.2 Å for some atom or 0.56 Å as a root mean square. Their paths' values are printed only for comparison, since a real crystal may well not switch by so long a route.", "A far one, in space group C2/c, lies 129 meV per atom above the crystal. Its unrelaxed path's barrier is 171 meV per atom, and it carries 24.7 μC/cm².", "The remaining notes are on the crystal's structure and ground state.", "At its size, the gap in r²SCAN+rVV10 is typically 20 to 40% too narrow, by our tests, and can be under half the real one."]}, "run_times": {"this_property": ["r²SCAN+rVV10 relaxation, 4 runs (18 atoms): from 11 s (40 k-points, 2 steps) to 44 s (45 k-points, 10 steps) on 16 vCPUs (AMD EPYC), summing to 96 s.", "r²SCAN+rVV10 single point, 2 runs (18 atoms, 81 k-points): 11 to 16 s each on 16 vCPUs (AMD EPYC).", "r²SCAN+rVV10 single point with band energies, 6 runs (18 atoms): from 12 s (40 k-points, bands at 8 k-points) to 23 s (20 k-points, bands at 63 k-points) on 16 vCPUs (AMD EPYC), summing to 1.7 min.", "r²SCAN+rVV10 single point with Berry-phase polarisation, 17 runs (18 atoms): from 13 s (72 k-points) to 35 s (108 k-points) on 16 vCPUs (AMD EPYC), summing to 6.1 min.", "The learned potential PET-OMat, screening of polarisation-switching paths (18 atoms, 3 paths): 16 s on 4 vCPUs (Intel Xeon).", "Together these used 2.6 vCPU-hours."]}}